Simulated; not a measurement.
{"formula": "Fe2V2O7", "space_group": "C2/m", "property": "band gap and magnetic moments under pressure", "method": {"name": "r²SCAN+U (U = 2.5 eV on Fe and 1 eV on V), from cells of slightly less and more volume with the shape and atoms relaxed, at 0 K", "program": "dft", "known_error": "In our tests of r²SCAN on nine mostly stiff crystals without moments, the gap's dE/d ln V was on average 1.0 eV from the measured one and its dE/dP 7 meV per GPa, though a soft crystal's error per GPa can be many times that, and those tests say nothing of a magnet's slopes."}, "notes": ["The remaining notes are on the crystal's structure and ground state.", "In our tests on oxides, the gap in r²SCAN with a U missed measured ones by 0.5 eV on average, and was about as often too wide as too narrow.", "r²SCAN+U can choose the wrong magnetic order, or give one to a crystal that really has none."], "caution": "Some of these results are doubtful; see the notes after them.", "values": {"gap_slope_with_pressure_meV_per_GPa": null, "gap_slope_with_log_volume_eV": null, "least_direct_gap_slope_with_log_volume_eV": null, "log_moment_slope_with_log_volume": 0.03, "hydrostatic_bulk_modulus_GPa": 115}, "structure": {"cell": {"a": 6.408, "b": 8.749, "c": 4.922, "beta": 101.19}, "sites": [["Fe", "4g", 0, 0.3108, 0], ["V", "4i", 0.247, 0, 0.3979], ["O", "2c", 0, 0, 0.5], ["O", "4i", 0.4163, 0, 0.7199], ["O", "8j", 0.2367, 0.1638, 0.2062]], "relaxed_in": "r²SCAN+U (U = 2.5 eV on Fe and 1 eV on V)", "starting_structure": "a calculated one from the Open Quantum Materials Database"}, "ground_state": {"method": "r²SCAN+U", "program": "dft", "energy_above_hull_meV_per_atom": 33, "band_gap_eV": 0.81, "magnetic_order": "antiferromagnetic"}, "notes_on_the_results": {"notes": ["With 2% less and more volume (steps of 0.02 in ln V), and the shape and atoms relaxed, in the same magnetic order, the pressure changes by +2.40 and −2.21 GPa, which is a bulk modulus of 115 GPa. Each 1% of volume changes a by 0.29%, b by 0.55% and c by 0.19%, and the angles too.", "The r²SCAN+U gap changes by −54 meV when squeezed and by +66 meV when stretched. Those make no single slope. The squeezed side alone gives a dE/d ln V of 2.69 eV and the stretched side 3.32, and neither counts as a result.", "The least direct gap changes by −64 meV when squeezed and by +75 meV when stretched. Those make no single slope. The squeezed side alone gives a dE/d ln V of 3.20 eV and the stretched side 3.75, and neither counts as a result.", "The integral of the spin density's size, which is 0.72 μB per atom, changes by −0.05% when squeezed and by +0.05% when stretched, so d ln m/d ln V is 0.03."]}, "run_times": {"this_property": ["r²SCAN+U relaxation in a fixed cell, 9 runs (22 atoms, 135 k-points, spin-polarised): from 20 s (2 steps) to 59 s (6 steps) on 16 vCPUs (AMD EPYC), summing to 6.1 min.", "r²SCAN+U single point with band energies, 3 runs (22 atoms, 135 k-points, bands at 56 k-points, spin-polarised): 17 to 21 s each on 16 vCPUs (AMD EPYC), summing to 58 s.", "Together these used 1.9 vCPU-hours."]}}